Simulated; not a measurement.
{"formula": "Sc4SnGeC2", "space_group": "P-6m2", "property": "orbital make-up of the electronic states", "method": {"name": "r²SCAN, with Löwdin's projections of the states", "program": "our DFT code", "known_error": "In our tests on 61 crystals, our DFT code and VASP agreed within 0.05 eV on a centre and 1 point on a share nine times in ten, but another choice of orbitals often changes a share by 10 to 60% of itself, and typically moves a centre by 0.1 eV, or by 0.3 for an early metal's d and 0.7 for a metal's p."}, "notes": ["Our DFT code projects the states on free atoms' orbitals, made orthogonal by Löwdin's method, and our own script averages over energy, so counts and shares are approximate.", "A shell's centre is the mean energy of the middle 80% of its filled states, over all its element's atoms, and its marks are the means around their 10% and 90% points. Its count includes its share of the bonds, so a formally empty shell has one too.", "Energies are from the Fermi level, and states are counted down to −17 eV. A shell may have gaps between its marks, so its centre is a mean and needn't be a level. Weight in a distant band can pull a mark far out, and the centre too.", "Densities of states are of both spins, and are converged to about 5%, except beside narrow peaks and in dips. Those at the Fermi level are averaged over about 0.1 eV, so beside a steep edge they take in its tail.", "The rest of the states lies in shells that aren't named, such as most elements' outer s, or in no orbital, as between the atoms. Most metals' empty p shells aren't projected on, so their neighbours' counts and shares take in part of that weight.", "The d shell of Sc is wide enough to take in part of the neighbours' states, so its weight in the filled states and at the Fermi level can be too high.", "These states are calculated without spin–orbit coupling, which would split Sn 5p."], "values": {"filled_shells": {"Sc 3d": {"electrons_per_atom": 1.7, "centre_eV": null, "lower_mark_eV": null, "upper_mark_eV": -1.0}, "Sn 5s": {"electrons_per_atom": 1.5, "centre_eV": -7.05, "lower_mark_eV": -9.4, "upper_mark_eV": -3.1}, "Sn 5p": {"electrons_per_atom": 2.9, "centre_eV": null, "lower_mark_eV": null, "upper_mark_eV": -0.9}, "Ge 4s": {"electrons_per_atom": 1.6, "centre_eV": -8.05, "lower_mark_eV": -9.6, "upper_mark_eV": -5.0}, "Ge 4p": {"electrons_per_atom": 3.0, "centre_eV": -2.06, "lower_mark_eV": -4.9, "upper_mark_eV": -0.8}, "C 2p": {"electrons_per_atom": 3.5, "centre_eV": -2.04, "lower_mark_eV": -3.4, "upper_mark_eV": -1.2}}, "states_at_the_fermi_level_per_eV_per_atom": 0.22, "mean_states_per_eV_per_atom_in_ranges_from_the_fermi_level": {"−1.5 to 0 eV": 0.6, "−0.3 to 0 eV": 0.17, "0 to 0.3 eV": 0.37, "0 to 1.5 eV": 0.37}, "shares_at_the_fermi_level_percent": {"Sc 3d": 58, "Ge 4p": 19, "Sn 5p": 15, "Sn 5s": 2, "C 2p": 1, "Ge 4s": 1, "the rest": 4}, "states_at_the_fermi_level_per_eV_per_atom_of_its_element": {"Sc 3d": 0.25, "Sn 5s": 0.032, "Sn 5p": 0.26, "Ge 4s": 0.018, "Ge 4p": 0.33, "C 2p": 0.011}}, "structure": {"cell": {"a": 3.352, "c": 14.347}, "sites": [["Sc", "2g", 0, 0, 0.3462], ["Sc", "2h", "1/3", "2/3", 0.1759], ["Sn", "1a", 0, 0, 0], ["Ge", "1d", "1/3", "2/3", 0.5], ["C", "2i", "2/3", "1/3", 0.2587]], "relaxed_in": "r²SCAN", "starting_structure": "a calculated one from the Open Quantum Materials Database"}, "ground_state": {"method": "r²SCAN", "program": "our DFT code", "energy_above_hull_meV_per_atom": 14, "magnetic_order": "none"}, "notes_on_the_results": {"notes": ["Part of Sc 3d lies far down, among the s bands, which pull its lower mark down to −7.5 eV, and can pull its centre too, which comes out at −2.27 eV, so neither is given as a value.", "Part of Sn 5p lies far down, among the s bands, which pull its lower mark down to −6.4 eV, and can pull its centre too, which comes out at −2.39 eV, so neither is given as a value.", "Within 1.5 eV of the Fermi level the density of states, per eV and atom and averaged over about 0.1 eV, is highest (1.94) at −1.35 eV. It stays above half of that from −1.83 to −1.07 eV, which reaches beyond those 1.5 eV. Within 1.5 eV of the Fermi level it is lowest (0.14) at −0.55 eV."]}, "run_times": {"this_property": ["Our DFT code, r²SCAN single point with density of states (8 atoms, 432 k-points, 2,645-point k-mesh for the density of states): 55 s on 4 vCPUs (AMD EPYC)."]}}